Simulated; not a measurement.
{"reaction": "[CoCl₃(H₂O)₃]⁻ + Cl⁻ ⇌ [CoCl₄]²⁻ + 3 H₂O", "what": "Binding of Cl⁻, to give Co(II) with 4 × chloride, at a net charge of −2", "ligand": {"name": "chloride", "as_a_neutral_molecule": "HCl", "SMILES_without_its_movable_protons,_and_with_its_donors_numbered": "[Cl-:1]"}, "about": "An equilibrium in water at 25 °C and infinite dilution, of the sort that decides what wet etches, cleans and polishes dissolve and keep in solution. A complex here has one central atom, and is given in its lowest form found, with whatever number of bound waters that has. Ions and ligands are crossed to fill series, so many of these species would really precipitate, polymerise or react further, or form too slowly to be seen, and none of that is considered.", "series": ["Binding of Cl⁻, to give M(II) with 4 × chloride, at a net charge of −2", "Binding of L, with a charge of −1, to give Co(II) with 4 × L, at a net charge of −2", "Binding of Cl⁻, to give Co(II) with n × chloride, at a net charge of +2 − n"], "method": {"solvent": "There are two models of the water, both inside a continuum. The fuller one gives each solute 12 explicit outer waters, beyond any that are bound to its centre. The other has no outer waters. The continuum has no hydrogen bonds, and hydrates small or highly charged ions too weakly, so without outer waters a reaction that neutralises charge is often too favourable by many powers of ten.", "structures": "The learned potential OrbMol-v2, with a cheap continuum and corrections from DFT, searched the number of bound waters, the donors, the protons' places, the shape and the conformation. The lowest forms were then relaxed in B3LYP-D4 by PySCF, in C-PCM water with SMD's radii, with def2-SVP on H to F, def2-TZVP on heavier atoms (less the main groups' f functions), and diffuse functions on N, chalcogens and halogens. They were ranked by their free energy in ωB97M-V, the main method, less 8 kJ/mol for each bound water, which is our estimate of its gain from outer waters. The lowest was given outer waters, as were any close second and any likely form with one or two more bound waters, which may last only among outer ones. The lowest of those was then taken, by that method and the potential's vibrations, or by DFT's own where those were in doubt. It's used in every method. The model with no outer waters uses the form from which that cluster was begun, which needn't be its own lowest. Except under its clusters, a species is described below as it is with no outer waters.", "outer_waters": "The learned potential searched about 250 arrangements of the outer waters on that form, and B3LYP-D4 relaxed the whole of the likeliest cluster in which the solute keeps its protons and ligands. Its vibrations are from one-sided differences of DFT's forces, less the potential's estimate of their anharmonic error. A solute X has the chemical potential of X(H₂O)₁₂, less that of (H₂O)₁₂ at a twelfth of the liquid's concentration. One minimum so stands for the liquid's many arrangements. Bound waters may come off as it relaxes, which leaves more than 12 outer ones, and those further ones are subtracted at water's own chemical potential. The solute's conformation isn't searched again among the waters, so it may keep an inner hydrogen bond that they would really open. A free ligand, or an ion with only water's ligands, usually has the mean of two or three independent searches. Any CCSD(T) value with outer waters is ωB97M-V's, plus what CCSD(T) changes in the reaction without them, in which each proton is for this counted as H₃O⁺ less H₂O. There is none if a species has another form among the waters.", "free_energies": "All methods share the terms for nuclear motion: a rigid rotor with B3LYP-D4's unscaled harmonic vibrations, from differences of its forces, with Grimme's free-rotor entropy for modes under about 100 cm⁻¹. Small imaginary wavenumbers, which waters' nearly free turns often give, count as real. The terms include the spin's multiplicity and the symmetry number, which for a complex and its clusters is that of its donors on the nearest ideal polyhedron, halved if it's chiral and its ligand isn't. A linear complex has the whole molecule's, if that is larger. Other forms, conformers and orbital degeneracy aren't counted. Solutes are at 1 mol/L, and water is the pure liquid.", "stand_ins": "So it searched again, with a closed-shell element standing in for the centre, for the forms and outer waters of [CoCl₃(H₂O)₃]⁻, and for the forms and outer waters of [CoCl₄]²⁻. DFT relaxed both results with the real element, and the second was taken if it was clearly lower or a new form.", "energies": "Final energies are single points by PySCF, in the def2-TZVPD basis with density fitting, in SMD's continuum of water at 25 °C, with SMD18's radii for Br and I and at least 2 Å for each metal. Elements past Kr have def2's scalar-relativistic core potentials, and there is no other relativity, no spin–orbit coupling and no counterpoise correction. The second continuum is C-PCM, with 1.2 times the van der Waals radii (1.32 Å for H, and at least 2.4 Å for metals) and no surface tensions. The values in a vacuum are on the same structures. There most ions with two or more negative charges don't bind their last electrons, which only the basis holds in. Open shells are unrestricted. Several fillings of the centre's open shell were tried where its levels lie close.", "water": "With outer waters, a water molecule's chemical potential is the step from (H₂O)₁₂ to (H₂O)₁₃, by the means of about 16 searches of each. Without them, it's that of one molecule in the continuum, at 55.34 mol/L.", "properties": "Charges, spins and Wiberg's bond orders are of ωB97M-V's orbitals in SMD, in intrinsic atomic orbitals that are built on the free atoms' Hartree–Fock orbitals. The frontier levels are that calculation's too, where the lowest empty one is often a diffuse state, and the dipole is about the centre of mass.", "tests": "Of 464 species that were searched again with twice the starts, 13 came out over 14 kJ/mol lower with outer waters, which is 2.5 powers of ten in a constant, and 13 as much higher. The largest fall was 25 kJ/mol. Of 925 searches of outer waters on ions that had several, 1 ended over 25 kJ/mol above their middle one, or the lower of two. Such a stray is left out, but wouldn't be noticed in a complex with a ligand, which nearly always has only one. In 189 reactions with no outer waters, ωB97M-V/def2-QZVPPD was 2.9 kJ/mol from the main method on average (4.2% of their free energies' mean size). In 189 reactions with no outer waters, ωB97M-V by Psi4 was 0.9 kJ/mol from the main method on average (1.3% of their free energies' mean size).", "runs": "The runs below include those on rival forms, whose warnings needn't apply to the forms that are used."}, "results": [{"model": "with 12 outer waters", "equation": "[CoCl₃(H₂O)₃]⁻ + Cl⁻ ⇌ [CoCl₄]²⁻ + 3 H₂O", "known_error": "Against 553 binding constants that were measured, or follow from measured constants, ωB97M-V's values with 12 outer waters were 2.5 powers of ten off on average (50% of their mean size), with a mean error of +1.8. The other methods' average misses were: PBE0-D3(BJ) 3.3, r²SCAN-D4 2.9, CCSD(T) 2.5 (on 131). Between like-charged cases that differ only in the ion or the ligand, the 2741 changes were off by 67% of their measured mean size, and 92% of the 1754 of a power of ten or more had the right sign. Within one oxidation state, the 2708 changes were off by 67% of their measured mean size, and 92% of the 1736 of a power of ten or more had the right sign. The check of ωB97M-V, whose marks were 2 powers of ten, 50% and 85%, was missed. For the 270 with a ligand that we class, like this one, as binding by one donor, the mean error was +0.3, with a standard deviation of 1.9. For the 12 with this case's charges, the mean error was −0.8, with a standard deviation of 2.0. For the 52 with this ion, the mean error was +2.8, with a standard deviation of 2.4. For the 39 with this ligand, the mean error was −1.0, with a standard deviation of 2.0.", "scatter": "Independent searches of one solute's outer waters scatter by about 6 kJ/mol, which here is a standard deviation of about 1.5 in the value.", "log₁₀ K of binding": {"ωB97M-V": -4.1, "PBE0-D3(BJ)": 0.0, "r²SCAN-D4": -3.0}, "agreement": "The 3 methods agree in sign, and span 4.1, or 100% of ωB97M-V's value. They share the structures and the model of the water, whose errors aren't in that spread."}, {"model": "with no outer waters", "equation": "[CoCl₃(H₂O)₃]⁻ + Cl⁻ ⇌ [CoCl₄]²⁻ + 3 H₂O", "known_error": "Against 553 binding constants that were measured, or follow from measured constants, ωB97M-V's values with no outer waters were 9.3 powers of ten off on average (185% of their mean size), with a mean error of +9.3. The other methods' average misses were: PBE0-D3(BJ) 10.0, r²SCAN-D4 10.1, LC-ωPBE-D3(BJ) 10.4, CCSD(T) 9.1 (on 188). Between like-charged cases that differ only in the ion or the ligand, the 2741 changes were off by 121% of their measured mean size, and 93% of the 1754 of a power of ten or more had the right sign. Within one oxidation state, the 2708 changes were off by 120% of their measured mean size, and 93% of the 1736 of a power of ten or more had the right sign. The check of ωB97M-V, whose marks were 2 powers of ten, 50% and 85%, was missed. For the 270 with a ligand that we class, like this one, as binding by one donor, the mean error was +6.9, with a standard deviation of 5.1. For the 12 with this case's charges, the mean error was +3.5, with a standard deviation of 5.4. For the 52 with this ion, the mean error was +7.8, with a standard deviation of 5.1. For the 39 with this ligand, the mean error was +8.3, with a standard deviation of 4.2.", "log₁₀ K of binding": {"ωB97M-V": 9.3, "PBE0-D3(BJ)": 11.6, "r²SCAN-D4": 10.6, "LC-ωPBE-D3(BJ)": 12.5}, "agreement": "The 4 methods agree in sign, and span 3.2, or 34% of ωB97M-V's value. They share the structures and the model of the water, whose errors aren't in that spread.", "in_another_continuum": {"ωB97M-V in C-PCM": 5.7}}], "free_energy's_parts_kJ_per_mol": {"ωB97M-V energy in a vacuum": 265.3, "ωB97M-V SMD solvation": -262.9, "B3LYP-D4 nuclear motion, with spin and symmetry": -55.7, "total with no outer waters": -53.3, "ωB97M-V change to the model with outer waters": 76.7, "total with 12 outer waters": 23.4}, "species": [{"species": "[CoCl₃(H₂O)₃]⁻", "spin": "quartet", "spins_tried": ["quartet"], "ωB97M-V_⟨S²⟩": 3.755, "coordination_number": 6, "shape": "distorted octahedral", "opposite_each_other": ["Cl and H₂O", "Cl and H₂O", "Cl and H₂O"], "bonds_to_the_centre": [{"donor": "Cl", "B3LYP-D4_lengths_Å": [2.418, 2.42, 2.421], "ωB97M-V_bond_orders": [0.26, 0.26, 0.26]}, {"donor": "H₂O", "B3LYP-D4_lengths_Å": [2.238, 2.238, 2.24], "ωB97M-V_bond_orders": [0.12, 0.12, 0.12]}], "ωB97M-V_charges_e": {"Co": 1.31, "Cl, on average": -0.81, "H₂O, on average": 0.04}, "ωB97M-V_spin_on_the_centre": 2.77, "most_positive_proton": {"on": "O", "ωB97M-V_charge_e": 0.414, "B3LYP-D4_bond_length_Å": 0.972}, "ωB97M-V_levels_eV": {"highest filled": -9.208, "lowest empty": 0.648}, "ωB97M-V_dipole_D": 9.06, "ωB97M-V_SMD_solvation_energy_kJ_per_mol": -262.6, "B3LYP-D4_zero_point_energy_kJ_per_mol": 197.4, "symmetry_number": 3, "searched": {"relaxations by the learned potential": 880, "constitutions ranked by DFT": 26, "forms that DFT began to relax": 27}, "other_forms": [{"form": "[CoCl₃(H₂O)]⁻", "spin": "quartet", "shape": "tetrahedral", "donors": {"Cl": 3, "H₂O": 1}, "free_energy_above_it_with_no_outer_waters_kJ_per_mol": {"ωB97M-V": -23.0, "PBE0-D3(BJ)": -34.1, "r²SCAN-D4": -27.9, "LC-ωPBE-D3(BJ)": -38.7}}, {"form": "[CoCl₃(H₂O)₂]⁻", "spin": "quartet", "shape": "trigonal bipyramidal", "donors": {"Cl": 3, "H₂O": 2}, "free_energy_above_it_with_no_outer_waters_kJ_per_mol": {"ωB97M-V": 4.8, "PBE0-D3(BJ)": -6.0, "r²SCAN-D4": -9.9, "LC-ωPBE-D3(BJ)": -11.3}}], "forms_compared_with_outer_waters": {"about": "Each is from its own search, and as DFT left it. Their free energies are by ωB97M-V and the learned potential's vibrations, and are unsure by about 10 kJ/mol. ", "forms": [{"form": "[CoCl₃(H₂O)₃]⁻", "spin": "quartet", "shape": "octahedral", "donors": {"Cl": 3, "H₂O": 3}, "free_energy_kJ_per_mol": 0}, {"form": "[CoCl₃(H₂O)]⁻", "spin": "quartet", "shape": "tetrahedral", "donors": {"Cl": 3, "H₂O": 1}, "free_energy_kJ_per_mol": 3}]}, "its_clusters_with_outer_waters": [{"hydrogen_bonds_given_to_the_outer_waters": 5, "hydrogen_bonds_taken_from_them": 9, "ωB97M-V_charge_on_them_e": -0.15, "B3LYP-D4_bonds_to_the_centre_Å": {"Cl": [2.452, 2.475, 2.51], "H₂O": [2.11, 2.207, 2.22]}, "ωB97M-V_chemical_potential_less_that_with_no_outer_waters_kJ_per_mol": -16.1}]}, {"species": "Cl⁻", "spin": "singlet", "ωB97M-V_most_negative_donor's_charge_e": -1.0, "ωB97M-V_levels_eV": {"highest filled": -8.9, "lowest empty": 2.17}, "ωB97M-V_dipole_D": 0.0, "ωB97M-V_SMD_solvation_energy_kJ_per_mol": -269.7, "B3LYP-D4_zero_point_energy_kJ_per_mol": 0.0, "symmetry_number": 1, "its_clusters_with_outer_waters": [{"hydrogen_bonds_given_to_the_outer_waters": 0, "hydrogen_bonds_taken_from_them": 4, "ωB97M-V_charge_on_them_e": -0.25, "ωB97M-V_chemical_potential_less_that_with_no_outer_waters_kJ_per_mol": -32.2}, {"hydrogen_bonds_given_to_the_outer_waters": 0, "hydrogen_bonds_taken_from_them": 4, "ωB97M-V_charge_on_them_e": -0.27, "ωB97M-V_chemical_potential_less_that_with_no_outer_waters_kJ_per_mol": -30.5}, {"hydrogen_bonds_given_to_the_outer_waters": 0, "hydrogen_bonds_taken_from_them": 4, "ωB97M-V_charge_on_them_e": -0.26, "ωB97M-V_chemical_potential_less_that_with_no_outer_waters_kJ_per_mol": -31.9}]}, {"species": "[CoCl₄]²⁻", "spin": "quartet", "spins_tried": ["quartet"], "ωB97M-V_⟨S²⟩": 3.756, "coordination_number": 4, "shape": "tetrahedral", "bonds_to_the_centre": [{"donor": "Cl", "B3LYP-D4_lengths_Å": [2.323, 2.323, 2.324, 2.324], "ωB97M-V_bond_orders": [0.31, 0.31, 0.31, 0.31]}], "ωB97M-V_charges_e": {"Co": 1.22, "Cl, on average": -0.81}, "ωB97M-V_spin_on_the_centre": 2.73, "ωB97M-V_levels_eV": {"highest filled": -9.152, "lowest empty": 0.966}, "ωB97M-V_dipole_D": 0.01, "ωB97M-V_SMD_solvation_energy_kJ_per_mol": -702.9, "B3LYP-D4_zero_point_energy_kJ_per_mol": 9.4, "B3LYP-D4_symmetric_stretch_of_the_bonds_to_the_centre_cm⁻¹": 253, "symmetry_number": 12, "searched": {"relaxations by the learned potential": 880, "constitutions ranked by DFT": 14, "forms that DFT began to relax": 7}, "B3LYP-D4_harmonic_wavenumbers_cm⁻¹": "78 79 111 112 112 253 276 276 276", "B3LYP-D4_atoms_Å": "Co 0.000 0.000 0.000; Cl -0.869 1.395 -1.642; Cl -1.510 -1.710 0.442; Cl 2.007 -0.908 -0.739; Cl 0.366 1.224 1.941", "its_clusters_with_outer_waters": [{"hydrogen_bonds_given_to_the_outer_waters": 0, "hydrogen_bonds_taken_from_them": 9, "ωB97M-V_charge_on_them_e": -0.4, "B3LYP-D4_bonds_to_the_centre_Å": {"Cl": [2.294, 2.305, 2.332, 2.346]}, "ωB97M-V_chemical_potential_less_that_with_no_outer_waters_kJ_per_mol": 2.0}], "the_first_cluster's_B3LYP-D4_atoms_Å": "Co 0.000 0.000 0.000; Cl -1.177 0.805 -1.863; Cl -1.090 -1.873 0.863; Cl 2.135 -0.561 -0.625; Cl 0.019 1.641 1.618; O 1.395 2.559 -3.097; H 0.684 1.982 -2.766; H 1.258 3.406 -2.614; O -0.944 -6.656 -0.410; H -1.883 -6.873 -0.315; H -0.928 -5.752 -0.817; O -2.549 -3.085 -3.220; H -1.868 -2.506 -3.644; H -2.997 -2.495 -2.568; O 1.389 -2.883 -2.739; H 0.712 -3.408 -2.252; H 1.675 -2.203 -2.095; O -1.279 3.771 -0.391; H -0.886 3.242 0.335; H -1.532 3.087 -1.037; O -0.516 -1.466 -4.159; H -0.673 -0.706 -3.566; H 0.224 -1.954 -3.721; O -4.337 -4.157 -5.016; H -4.232 -5.117 -4.938; H -3.689 -3.782 -4.371; O 0.913 4.897 -1.632; H 0.605 5.632 -2.184; H 0.102 4.567 -1.172; O -3.567 -1.367 -1.275; H -3.109 -0.555 -1.563; H -3.031 -1.656 -0.512; O -0.738 -4.142 -1.439; H -0.839 -3.506 -0.704; H -1.430 -3.863 -2.092; O 1.601 -3.791 1.424; H 1.146 -4.640 1.632; H 0.877 -3.165 1.249; O 0.352 -6.222 1.963; H -0.166 -6.414 1.141; H -0.313 -6.113 2.659"}], "run_times": ["a search by a learned potential (OrbMol-v2, with a cheap continuum), with single points by B3LYP-D4 in C-PCM water in PySCF, 5 runs (3 to 16 atoms): 18 to 285 s each on 8 vCPUs (AMD EPYC).", "relaxation of the likeliest forms by B3LYP-D4 in C-PCM water, in PySCF, 10 runs (5 to 13 atoms): 26 to 690 s each on 8 vCPUs (AMD EPYC, Intel Xeon).", "a search by a learned potential (OrbMol-v2, with a cheap continuum), with single points and forces by B3LYP-D4 in C-PCM water in PySCF, 2 runs (11 to 13 atoms): 163 to 250 s each on 8 vCPUs (Intel Xeon).", "a search by a learned potential (OrbMol-v2, with a cheap continuum and a closed-shell stand-in for the centre), with single points by B3LYP-D4 in C-PCM water in PySCF, 2 runs (10 to 11 atoms): 103 to 106 s each on 8 vCPUs (AMD EPYC).", "a search by a learned potential (OrbMol-v2, with a cheap continuum and a closed-shell stand-in for the centre), with single points and forces by B3LYP-D4 in C-PCM water in PySCF, 2 runs (11 to 13 atoms): 153 to 391 s each on 8 vCPUs (AMD EPYC, Intel Xeon).", "relaxation of the likeliest forms by B3LYP-D4 in C-PCM water, in PySCF (3 atoms): 17 s on 4 vCPUs (AMD EPYC).", "vibrations by B3LYP-D4 in C-PCM water, in PySCF, 3 runs (3 to 7 atoms): 5 to 173 s each on 4 vCPUs (AMD EPYC, Intel Xeon).", "def2-TZVPD single points in PySCF, in four functionals in SMD water, and in ωB97M-V also in C-PCM and a vacuum, 7 runs (1 to 13 atoms): 9 to 359 s each on 4 vCPUs (AMD EPYC, Intel Xeon).", "vibrations by B3LYP-D4 in C-PCM water, in PySCF, 2 runs (10 to 13 atoms): 153 to 230 s each on 16 vCPUs (AMD EPYC).", "a search of outer waters by a learned potential (OrbMol-v2, with a cheap continuum), 6 runs (37 to 49 atoms): 419 to 718 s each on 32 vCPUs (AMD EPYC).", "relaxation with outer waters by B3LYP-D4 in C-PCM water, in PySCF, 9 runs (37 to 49 atoms): 310 to 1,975 s each on 16 vCPUs (AMD EPYC, Intel Xeon).", "a search of outer waters by a learned potential (OrbMol-v2, with a cheap continuum), with a closed-shell stand-in for the centre, 3 runs (41 to 49 atoms): 439 to 1,220 s each on 32 vCPUs (AMD EPYC, Intel Xeon).", "def2-TZVPD single points in PySCF, in three functionals in SMD water, 3 runs (41 to 49 atoms): 922 to 1,161 s each on 16 vCPUs (AMD EPYC, Intel Xeon).", "vibrations with outer waters by B3LYP-D4 in C-PCM water, in PySCF, 8 runs (37 to 49 atoms): 642 to 1,767 s each on 32 vCPUs (AMD EPYC, Intel Xeon).", "single point by B3LYP-D4 in C-PCM water, in PySCF (1 atoms): 11 s on 4 vCPUs (AMD EPYC).", "def2-TZVPD single points in PySCF, in three functionals in SMD water, 3 runs (37 atoms): 535 to 639 s each on 8 vCPUs (AMD EPYC, Intel Xeon).", "a search for forms with more bound waters by a learned potential (OrbMol-v2, with a cheap continuum), with single points by B3LYP-D4 in C-PCM water in PySCF (11 atoms): 154 s on 8 vCPUs (AMD EPYC)."]}